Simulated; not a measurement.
{"formula": "Nb2V3Ni", "space_group": "R-3m", "property": "Bader charges", "method": {"name": "r²SCAN, with Bader's analysis of the density", "program": "our DFT code", "known_error": "In our tests on over 100 crystals, our DFT code's and VASP's mean charges of an element differed by 0.01 e in the median, and by about 0.3 e at most, in perchlorates, where our DFT code's match a calculation with all the electrons."}, "notes": ["A Bader charge is not an oxidation state: in a salt it's usually smaller, and in an alloy it also counts how the atoms share the space.", "Our own script averages the atoms' charges, and gives any maximum of the density on a bond between two like atoms of a non-metal or metalloid to those atoms.", "Electrons between the atoms, as in an electride, count as an atom's unless the density has a maximum there."], "caution": "The crystal's structure or ground state is in some doubt; see the notes after the results.", "structure": {"cell": {"a": 4.909, "c": 12.487}, "sites": [["Nb", "6c", 0, 0, 0.3719], ["V", "9d", 0.5, 0, 0.5], ["Ni", "3a", 0, 0, 0]], "relaxed_in": "r²SCAN", "starting_structure": "a calculated one from the Alexandria database"}, "values": {"mean_charges_e": {"Nb": 0.53, "V": 0.09, "Ni": -1.34}, "mean_basin_volumes_Å3": {"Nb": 16.4, "V": 12.8, "Ni": 15.6}}, "ground_state": {"method": "r²SCAN", "program": "our DFT code", "energy_above_hull_meV_per_atom": 42, "magnetic_order": "none"}, "notes_on_the_results": {"notes": ["The remaining notes are on the crystal's structure and ground state.", "Another structure of this formula, one built by analogy with a form of Nb₂Mn₃Ni, in space group P6_3/mmc, lies 20 meV per atom below the crystal."]}, "run_times": {"this_property": ["Our DFT code, r²SCAN single point with Bader charges (6 atoms, 1,024 k-points): 28 s on 4 vCPUs (Intel Xeon)."]}}